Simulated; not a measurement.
{"formula": "CaPt3Ge", "space_group": "P4mm", "property": "relaxed structure and formation energy", "method": {"name": "r²SCAN", "program": "our DFT code", "known_error": "On alloys and other crystals with few anions or none in our tests, it missed measured formation enthalpies by 0.05 eV per atom and volumes by 1.5% on average. Its competing phases and elements may have used one too. Put on one zero, their energies agreed within 0.13 meV per atom in nine of ten, but about one magnetic run in fifty ended in another state."}, "notes": ["A learned potential took the relaxation's first steps, and DFT finished it. No distortion of lower symmetry was looked for, except any that an order of spins or orbitals brings, so the crystal may be unstable against one.", "The values with spin–orbit coupling rest on a further run, with no atom moved. All the others leave it out. In our tests on six compounds, our DFT code and VASP differed by 0.01 eV per atom on average in the coupling's effect on the formation energy.", "The hull is built from a list of measured and predicted phases of these elements, in the same method. Most of those were relaxed by a learned potential and then loosely by DFT, which in a few left the potential's cell as it was.", "In our tests the cohesive energies of 22 transition metals missed by 0.4 eV per atom on average, and a compound carries its elements' errors in proportion.", "The states at the Fermi level are averaged over about 0.1 eV.", "A label such as Pt1 counts that element's sites, in the structure's order.", "The formation energy is relative to fcc Ca, fcc Pt and diamond Ge."], "structure": {"cell": {"a": 4.061, "c": 5.609}, "sites": [["Ca", "1a", 0, 0, 0], ["Pt", "1b", 0.5, 0.5, 0.1338], ["Pt", "2c", 0.5, 0, 0.4709], ["Ge", "1b", 0.5, 0.5, 0.7185]], "relaxed_in": "r²SCAN", "before_relaxation": {"source": "a calculated one, made by putting other elements into a structure from the Materials Project or the Crystallography Open Database and relaxing it with the learned potential PET-OMat", "space_group": "P4mm", "cell": {"a": 4.087, "c": 5.685}, "sites": [["Ca", "1a", 0, 0, 0], ["Pt", "1b", 0.5, 0.5, 0.1322], ["Pt", "2c", 0.5, 0, 0.4664], ["Ge", "1b", 0.5, 0.5, 0.7163]]}}, "values": {"formation_energy_eV_per_atom": -0.838, "energy_above_hull_meV_per_atom": 0, "cohesive_energy_eV_per_atom": 5.44, "band_gap_eV": 0.0, "states_at_fermi_level_per_eV_per_atom": 0.23, "unenhanced_sommerfeld_coefficient_mJ_per_K2_per_mol_of_atoms": 0.55, "density_g_per_cm3": 12.53, "volume_Å3_per_atom": 18.5, "magnetic_order": "none", "formation_energy_with_spin_orbit_eV_per_atom": -0.801, "band_gap_with_spin_orbit_eV": 0.0, "states_at_fermi_level_with_spin_orbit_per_eV_per_atom": 0.24, "dimensions_of_bonding": 3, "is_polar": true, "nearest_neighbours_Å": {"Pt–Ge": 2.33, "Ca–Pt": 2.97}, "neighbours": {"Ca": "12 Pt (4 at 2.97, 4 at 3.33 and 4 at 3.60 Å) and 4 Ge at 3.28 Å", "Pt1": "1 Ge at 2.33 Å, 4 Pt at 2.77 Å and 4 Ca at 2.97 Å", "Pt2": "2 Ge at 2.46 Å (111° apart), 6 Pt (2 at 2.77 and 4 at 2.87 Å) and 4 Ca (2 at 3.33 and 2 at 3.60 Å)", "Ge": "5 Pt (1 at 2.33 and 4 at 2.46 Å) and 4 Ca at 3.28 Å"}, "lowest_mixture_of_other_formulas": [{"formula": "CaPt5Ge3", "space_group": "Pnma", "share_of_atoms": 0.6, "formation_energy_eV_per_atom": -0.685, "structure_is_by_analogy": true}, {"formula": "CaPt2", "space_group": "Fd-3m", "share_of_atoms": 0.4, "formation_energy_eV_per_atom": -1.024, "structure_is_from": "the Materials Project"}], "energy_above_that_mixture_meV_per_atom": -17}, "notes_on_the_results": {"notes": ["Another structure of this formula, one from Alexandria in space group P2_1/m, lies 60 meV per atom above the crystal.", "The relaxed crystal is itself among the listed phases, one from our own calculations.", "No lower state came from starting with parallel spins."]}, "run_times": {"relaxation_and_ground_state": ["Our DFT code, r²SCAN single point, 5 runs (5 atoms): from 10 s (360 k-points, light settings) to 19 s (360 k-points, spin-polarised, light settings) on 4 vCPUs (AMD EPYC), summing to 75 s.", "Our DFT code, r²SCAN relaxation (5 atoms, 392 k-points, 5 steps): 21 s on 4 vCPUs (AMD EPYC).", "Our DFT code, r²SCAN single point with band energies (5 atoms, 490 k-points, bands at 205 k-points): 23 s on 4 vCPUs (AMD EPYC).", "Our DFT code, r²SCAN single point with density of states (5 atoms, 245 k-points, 1,960-point k-mesh for the density of states): 11 s on 4 vCPUs (AMD EPYC).", "Our DFT code, r²SCAN+SOC single point with density of states (5 atoms, 245 k-points, 1,960-point k-mesh for the density of states): 22 s on 16 vCPUs (AMD EPYC).", "Together these used 15 vCPU-minutes."]}}